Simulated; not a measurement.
{"formula": "NiAuF", "space_group": "Pmn2_1", "property": "lattice thermal conductivity", "of": {"temperature_K": 600}, "method": {"name": "the phonons' Boltzmann equation with three-phonon, four-phonon and isotope scattering but none by electrons or spins, and wave-like tunnelling between branches, on forces from r²SCAN", "program": "The DFT code, phono3py 4.13 and FourPhonon 1.3, with our own scripts for the force constants", "known_error": "In our tests near 300 K, some in PBEsol, crystals that were too anharmonic for this method or had imaginary modes came out at 0.3 to 4 times the measured value."}, "notes": ["The crystal is taken as perfectly ordered, and any mixing of its elements on one kind of site, as in a solid solution, would usually lower the conductivity, and greatly if their masses differ widely.", "The forces are those of the antiferromagnetic state that was calculated, at 0 K. Heat that the spins carry is left out, and so is their scattering of phonons. That scattering would lower the lattice's part, above all where the spins are disordered. In r²SCAN the crystal has no gap, or one of under 0.1 eV. Heat that electrons carry, which is most of a good metal's, is left out, and so is their scattering of phonons. In our test, InAs, InSb and black phosphorus, whose calculated gaps are under 0.1 eV, came within 13% of their measured conductivities. Cu, TiC and θ-TaN came within 15% of the lattice's part in published calculations that have that scattering, but W was 4 times as high. Al was about 2 to 3.5 times as high as published even without it. TiN, HfN, TaC and NbC, which were checked for their high values, were 4 to 9 times as high as published lattice parts.", "The supercells' electrons are smeared by 0.2 eV, which weakens any anomaly that comes from the Fermi surface.", "Wavevectors q are in the reciprocal axes of the conventional cell.", "The values leave out spin–orbit coupling.", "The remaining notes are on the crystal's structure and ground state.", "Without a U, r²SCAN can turn an insulating oxide or halide with moments into a metal.", "r²SCAN can give a metal moments that are too large, or that the real one lacks, and can choose the wrong order."], "caution": "Some of these results are doubtful; see the notes after them.", "structure": {"cell": {"a": 2.846, "b": 6.611, "c": 4.603}, "sites": [["Ni", "2a", 0, 0.1862, 0], ["Au", "2a", 0, 0.5701, 0.1838], ["F", "2a", 0, 0.9452, 0.7409]], "relaxed_in": "r²SCAN", "starting_structure": "a calculated one from the Alexandria database"}, "values": {"conductivity_W_per_m_K": null}, "ground_state": {"method": "r²SCAN", "program": "dft", "energy_above_hull_meV_per_atom": 266, "magnetic_order": "antiferromagnetic"}, "notes_on_the_results": {"notes": ["The conductivity isn't settled, since in displacements as large as thermal motion's at 600 K the cubic forces are 37.2% of the harmonic ones, and we trust force constants of the lattice at rest only up to 30%. Its phonons' widths are on average 7.9% of their frequencies. The fitted force constants give no imaginary phonon.", "The solution itself came to 1.05 W/(m K), as a mean over directions. That and the figures below may be far off, and count as no values. In our tests, crystals that were too anharmonic mostly came out at 0.4 to 0.9 times their measured conductivities, but CuI at 4 times. The force constants were fitted to the forces in 244 randomly displaced supercells, without the long-range forces of Born charges, which need a gap.", "By direction, the solution came to 1.46 W/(m K) along a, 0.82 along b and 0.86 along c.", "The heat capacity is 2.80 MJ/(m³ K). In displacements as large as classical thermal motion's, the cubic forces are 37% of the harmonic ones. The strongest bonds set that figure, which says little of a loosely held atom. Over all the modes, most of which carry little heat, the phonons' widths are on average 7.9% of their frequencies. Four-phonon collisions make 17% of the scattering of those that carry the heat.", "Half of the heat is carried by phonons below 47 cm⁻¹, and nine tenths below 170, in a spectrum that reaches 445 and whose widest gap runs from 357 to 394. Half is carried by free paths of over 3.0 nm, in modes that hold 3.1% of the heat capacity. Half is carried by phonons that are faster than 1.5 km/s, and half by those that live longer than 2.2 ps. These medians follow whichever modes still carry the heat, so more scattering can raise them.", "By frequency, in steps of 20 cm⁻¹ from zero, the shares of the heat are 17, 25, 18, 9, 7, 4, 4, 4, 6 and 3%, with 4% above 200. By branch, counted from the lowest at each wavevector, the first 6 carry 21, 21, 21, 7, 6 and 3%, and the other 12 together 21%.", "These are the 8 modes with the largest shares of the heat on this mesh of 1,881 wavevectors, each with its number of equivalent wavevectors, its frequency, speed and lifetime, and their joint share: branch 3 at q = (0, 0, 1/11), ×2, 17 cm⁻¹, 2.5 km/s, 36 ps, 2.8%; branch 1 at q = (1/19, 0, 0), ×2, 10 cm⁻¹, 1.7 km/s, 42 ps, 1.4%; branch 3 at q = (1/19, 1/9, 0), ×4, 26 cm⁻¹, 2.9 km/s, 8.8 ps, 1.4%; branch 3 at q = (1/19, 1/9, 1/11), ×8, 33 cm⁻¹, 2.7 km/s, 5.1 ps, 1.3%; branch 3 at q = (1/19, 0, 1/11), ×4, 26 cm⁻¹, 2.7 km/s, 8.5 ps, 1.3%; branch 3 at q = (1/19, 0, 0), ×2, 20 cm⁻¹, 3.0 km/s, 11 ps, 1.2%; branch 3 at q = (0, 1/9, 1/11), ×4, 29 cm⁻¹, 2.9 km/s, 6.8 ps, 1.1%; branch 1 at q = (1/19, 1/9, 1/11), ×8, 16 cm⁻¹, 1.5 km/s, 14 ps, 1.1%. The modes nearest Γ also stand for the longer waves that the mesh misses, so their shares, and those of the lowest frequencies, depend on the mesh. The four-phonon rates are sampled at random, so the lifetime and share of a mode that is scattered mostly that way can be far off.", "It would be 19% higher without four-phonon scattering, the same with one isotope of each element, and 2% lower by relaxation times, which treat every collision as resisting the flow. Tunnelling between modes gives 17% of it, or 0.18 W/(m K), which is left out of the shares of the heat above. Our own correction for the longest sound waves, which phono3py's mesh samples poorly, gives 7% of the conductivity. In grains of 100 nm, whose walls scatter every phonon, it is 0.97 W/(m K), or 92% as much. That includes 0.18 W/(m K) of tunnelling, which was calculated again with the walls' scattering added to the modes' widths. Of the heat in those grains, tunnelling aside, half is carried below 53 cm⁻¹ and nine tenths below 174, and the lowest three branches carry 59%. With tunnelling, the conductivity within such a grain is 1.37 W/(m K) along a, 0.76 along b and 0.77 along c. Tunnelling isn't calculated again for the mean values without four-phonon scattering and with one isotope of each element, but is held at 0.18 W/(m K).", "By the fitted force constants, the lowest optical mode at Γ is 57 cm⁻¹, with 70% of its kinetic energy on Au, 17% on Ni and 13% on F; and the lowest mode of the waves that double the cell, at q = (0, 1/2, 0), is 34 cm⁻¹, moving the atoms mostly along c, with 97% of its kinetic energy on Au. Under 40 cm⁻¹ the fit can be off by tens of cm⁻¹, and can hide a weak instability. A mode can be low because its atoms are heavy, so these shares needn't show which atom is held most loosely.", "At 600 K its phonons are strongly damped. Heat then also shifts their frequencies, which is left out, and can change the value by a third or more.", "A separate calculation of its harmonic spectrum, by frozen waves, found no imaginary mode at its own wavevectors."]}, "run_times": {"this_property": ["Drawing of randomly displaced supercells: 2 s on 4 vCPUs (AMD EPYC).", "r²SCAN single point, 248 runs (spin-polarised): from 20 s (18 atoms, 72 k-points) to 99 s (30 atoms, 100 k-points) on 16 vCPUs, summing to 2.7 h.", "phono3py and FourPhonon, phonon Boltzmann transport with three-phonon scattering and randomly sampled four-phonon processes, after a fit of force constants to given forces (6 atoms, 1,881 three-phonon q-points): 3.7 min on 16 vCPUs (Intel Xeon).", "Together these used 44 vCPU-hours."]}}